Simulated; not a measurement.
{"material": "amorphous SiO₂/largely crystalline HfO₂ with an oxide layer of 75% Sn and 25% Ca", "family": "dipole layers between amorphous silica and largely crystalline hafnia", "design": {"dopant": "Ca", "codopant": "Sn", "share": 75}, "added_cations_1e14_per_cm2": {"Ca": 1.81, "Sn": 5.44}, "method": "Learned potentials made this structure. NEP89 quenched the two films, and PET-MAD relaxed them, and then, with every mass set to 25 u, melted the middle of the stack at 5000 K, held it at 3200 K for 4.5 ps, cooled it to 1400 K in 9 ps and then to 100 K, and relaxed it. r²SCAN at 500 eV (PAW, Γ point, dipole correction) then relaxed it for up to 12 steps, towards 0.12 eV/Å. Atoms tagged 0 stayed where the potentials put them, and those tagged 2 moved as one body. The undoped stacks' and crystalline oxides' values were calculated beforehand in the DFT code, with the same PAW files. A threshold shift is the vacuum step of a blank, which is the same stack with a layer of HfO₂, less this stack's.", "check_against_measurements": "This method missed its check: for six elements, differences between mean shifts were 0.32 V off, where 0.25 was allowed and predicting no change gives 0.44. That supports a large change's direction, and not its size. The other quantities are unchecked. No measured shift was compared for Ca. No measured shift was compared for Sn.", "limits": "There is no silicon channel, gate metal or fixed charge, and the layer was put at the interface by hand. The potentials have no explicit long-range electrostatics. PET-MAD's energies favour large dipoles more than r²SCAN's do, so it probably exaggerates differences between layers. The slab's free faces can set its gap. The melt's height is fixed by an assumed volume for each oxide, which the added thickness mostly repeats.", "note": "This is one small glass. Its step scatters from glass to glass by 0.6 to 1.2 V, depending on the layer, so only the mean of many is a prediction. A state's shares are as the DFT code divides it among the atoms, and another division would give other shares.", "zero_of_the_shifts": "The blank only adds HfO₂ to HfO₂, which should shift nothing, yet its vacuum step lies 0.26 ± 0.05 V from that of the stack with no layer, for an unknown cause. So the zero of these shifts is unsure by about that much, and those from the blank were mostly more negative than the measured ones. This layer's mean shift is negative from the blank and positive from the stack with no layer, so the calculation doesn't show which way it moves a threshold.", "threshold_shift_of_all_cells_V": {"mean": -0.205, "standard_error": 0.081, "cells": 120, "mean_from_the_stack_with_no_layer": 0.043}, "r2SCAN": {"vacuum_step_hafnia_less_silica_eV": -0.267, "slab_gap_eV": 2.637, "highest_filled_state_shares": {"O": 0.96, "Si": 0.0, "Hf": 0.04, "Ca": 0.0, "Sn": 0.0}, "lowest_empty_state_shares": {"O": 0.61, "Si": 0.02, "Hf": 0.06, "Ca": 0.02, "Sn": 0.29}, "threshold_shift_V": -1.115, "largest_force_left_eV_per_angstrom": 0.12, "dopants": {"Ca": {"effective_coordination_number": 5.27, "oxygen_bond_angstrom": 2.37, "share_of_its_oxygens_on_Si": 0.25, "share_of_its_oxygens_on_Hf": 0.5}, "Sn": {"effective_coordination_number": 4.72, "oxygen_bond_angstrom": 2.011, "share_of_its_oxygens_on_Si": 0.19, "share_of_its_oxygens_on_Hf": 0.62}}, "Si_O_Si_bridges": 45, "oxygens_on_one_Si": 6, "O_O_bonds": 0}, "structure_from_the_learned_potentials": {"cell_angstrom": [10.5, 10.5, 29.0], "elements": "O O O O O O O O Si O Si O O O Si O Si O O Si O Si O O Si Si Si O O O Si O O O Si O Si O O O Si O O O O O O O O Si Si Si Si O Si O O O O Si O O Si O Si O Si O O O Si Si Hf O O Hf Hf O O O O Hf O O O O O Hf O Hf O O O O Hf O O Hf O Hf O Hf O O O O O O Hf O O O O Hf Hf Hf O Hf O O Hf O O O Hf O Hf O O O Hf Hf O O Hf O Hf O O O Hf O Hf O O O O O O O O O Ca O Sn Sn O O Sn Sn Sn O Sn O Ca O", "tags": "0010101011011011001010000001111001010101011010001010001011110011101010112121222212122121111211212112121222112222121121221121221221221121111212111111111111111111111111", "positions_angstrom": [[5.346, 7.885, 5.428], [6.791, 5.822, 5.829], [5.887, 0.3, 9.949], [0.037, 2.566, 6.644], [7.598, 8.372, 12.324], [3.437, 4.273, 8.063], [8.682, 5.764, 12.104], [1.665, 0.792, 5.676], [3.666, 8.911, 11.087], [7.706, 2.025, 10.242], [1.586, 2.216, 6.438], [7.302, 4.9, 9.903], [0.657, 9.435, 9.944], [2.336, 8.826, 7.174], [7.413, 0.606, 9.475], [1.671, 3.428, 9.83], [7.77, 0.373, 6.277], [4.191, 5.452, 5.804], [6.117, 6.244, 11.827], [1.474, 7.513, 7.651], [5.407, 3.003, 14.663], [8.383, 5.905, 6.098], [7.542, 0.557, 7.872], [5.347, 9.317, 7.624], [9.937, 8.491, 5.888], [5.214, 8.133, 8.739], [2.143, 9.734, 5.813], [9.727, 3.176, 11.49], [4.929, 8.548, 12.015], [3.877, 8.348, 9.591], [10.097, 10.466, 10.546], [5.153, 6.782, 7.824], [8.458, 3.424, 7.964], [5.111, 1.708, 12.079], [2.932, 2.97, 8.878], [3.474, 0.011, 10.988], [5.375, 6.476, 6.227], [5.416, 10.288, 14.552], [8.534, 5.994, 7.723], [2.305, 8.172, 11.598], [9.028, 3.075, 6.466], [8.223, 1.529, 12.921], [9.844, 5.12, 9.784], [8.937, 9.77, 5.978], [10.325, 7.356, 11.181], [9.098, 7.178, 5.352], [3.725, 9.862, 5.372], [1.899, 6.135, 6.871], [8.585, 10.14, 10.066], [8.52, 4.809, 8.834], [6.32, 7.856, 11.517], [2.922, 4.879, 6.632], [5.168, 9.394, 5.996], [10.449, 7.977, 7.343], [9.55, 0.723, 13.507], [0.84, 8.941, 5.109], [6.401, 8.02, 9.871], [0.117, 1.381, 9.994], [10.167, 10.451, 12.19], [0.694, 2.636, 10.855], [6.382, 10.398, 5.563], [2.355, 1.893, 7.824], [1.115, 8.001, 10.483], [4.124, 2.283, 9.71], [8.212, 2.567, 11.659], [8.192, 1.866, 5.769], [4.65, 1.102, 10.675], [2.261, 3.598, 5.84], [1.587, 7.134, 9.216], [8.988, 4.465, 5.614], [10.107, 5.736, 11.286], [7.268, 5.187, 11.505], [3.862, 2.364, 23.466], [0.762, 4.485, 14.989], [2.572, 4.117, 23.836], [7.189, 6.255, 16.365], [1.196, 4.116, 22.366], [0.074, 9.366, 22.069], [7.854, 5.859, 21.875], [7.848, 9.361, 21.875], [7.486, 1.267, 16.02], [3.858, 9.364, 23.466], [0.158, 10.244, 17.346], [5.327, 5.865, 22.068], [5.012, 7.614, 23.887], [8.977, 1.397, 18.854], [2.6, 9.364, 21.883], [5.446, 5.79, 19.217], [6.094, 2.771, 18.324], [0.13, 4.882, 16.979], [6.362, 5.285, 14.893], [7.818, 7.613, 23.827], [6.695, 0.575, 20.235], [0.237, 7.311, 14.112], [1.195, 7.617, 22.368], [7.386, 9.719, 17.727], [2.567, 0.614, 23.837], [4.423, 4.735, 15.265], [1.296, 7.559, 20.216], [3.864, 5.864, 23.464], [2.322, 1.955, 18.587], [6.447, 4.116, 22.361], [3.825, 6.999, 19.147], [10.259, 7.617, 23.891], [5.014, 4.115, 23.888], [2.57, 7.617, 23.839], [1.959, 5.87, 17.547], [4.416, 0.909, 17.207], [9.107, 9.364, 23.458], [2.604, 5.868, 21.882], [0.076, 2.366, 22.07], [5.323, 9.366, 22.071], [5.066, 8.523, 16.779], [9.108, 2.365, 23.459], [7.439, 2.434, 19.712], [0.734, 9.228, 19.208], [5.01, 0.615, 23.89], [3.463, 7.432, 17.148], [7.817, 0.617, 23.824], [10.257, 0.615, 23.888], [8.97, 8.149, 13.782], [3.017, 4.363, 13.712], [7.82, 4.117, 23.836], [9.319, 8.692, 19.413], [6.44, 0.616, 22.358], [7.85, 2.373, 21.875], [7.5, 9.25, 19.755], [0.079, 5.867, 22.075], [10.261, 4.114, 23.89], [0.837, 0.483, 20.168], [1.193, 0.616, 22.366], [9.108, 5.863, 23.461], [5.151, 5.842, 17.133], [9.188, 10.008, 14.497], [6.442, 7.616, 22.358], [2.709, 1.389, 14.598], [2.122, 5.797, 19.573], [1.576, 2.247, 12.128], [6.499, 7.579, 20.198], [2.602, 2.362, 21.884], [8.653, 5.541, 19.892], [5.324, 2.366, 22.07], [0.492, 2.387, 19.393], [3.929, 4.442, 19.363], [7.958, 7.734, 15.344], [10.236, 5.839, 18.748], [2.217, 8.866, 17.765], [1.266, 4.073, 20.235], [9.138, 3.661, 19.838], [3.169, 6.564, 15.16], [10.354, 1.829, 14.364], [0.879, 5.213, 12.139], [7.616, 3.307, 14.823], [3.498, 3.618, 16.526], [4.104, 2.736, 18.188], [8.905, 0.464, 17.081], [0.176, 3.05, 17.501], [6.683, 4.382, 20.281], [1.67, 5.98, 13.9], [4.593, 1.418, 13.939], [1.557, 2.894, 13.984], [7.41, 6.004, 18.401], [5.875, 10.324, 16.479], [7.212, 3.726, 12.237], [2.247, 0.501, 16.757], [8.742, 4.995, 16.227]]}, "structure_after_r2SCAN": {"cell_angstrom": [10.5, 10.5, 29.0], "elements": "O O O O O O O O Si O Si O O O Si O Si O O Si O Si O O Si Si Si O O O Si O O O Si O Si O O O Si O O O O O O O O Si Si Si Si O Si O O O O Si O O Si O Si O Si O O O Si Si Hf O O Hf Hf O O O O Hf O O O O O Hf O Hf O O O O Hf O O Hf O Hf O Hf O O O O O O Hf O O O O Hf Hf Hf O Hf O O Hf O O O Hf O Hf O O O Hf Hf O O Hf O Hf O O O Hf O Hf O O O O O O O O O Ca O Sn Sn O O Sn Sn Sn O Sn O Ca O", "tags": "0010101011011011001010000001111001010101011010001010001011110011101010112121222212122121111211212112121222112222121121221121221221221121111212111111111111111111111111", "positions_angstrom": [[5.346, 7.885, 5.428], [6.791, 5.822, 5.829], [5.894, 0.265, 9.891], [0.037, 2.566, 6.644], [7.559, 8.349, 12.213], [3.437, 4.273, 8.063], [8.691, 5.784, 12.077], [1.665, 0.792, 5.676], [3.63, 8.9, 11.051], [7.733, 1.945, 10.322], [1.586, 2.216, 6.438], [7.328, 4.841, 9.928], [0.677, 9.446, 9.845], [2.336, 8.826, 7.174], [7.434, 0.574, 9.479], [1.7, 3.376, 9.876], [7.77, 0.373, 6.277], [4.191, 5.452, 5.804], [6.109, 6.178, 11.808], [1.474, 7.513, 7.651], [5.256, 2.602, 14.68], [8.383, 5.905, 6.098], [7.542, 0.557, 7.872], [5.347, 9.317, 7.624], [9.937, 8.491, 5.888], [5.214, 8.133, 8.739], [2.143, 9.734, 5.813], [9.723, 3.276, 11.415], [4.879, 8.457, 11.952], [3.856, 8.35, 9.552], [10.101, 10.428, 10.507], [5.153, 6.782, 7.824], [8.458, 3.424, 7.964], [5.212, 1.611, 12.053], [2.932, 2.97, 8.878], [3.5, 0.007, 10.967], [5.375, 6.476, 6.227], [5.306, 9.736, 14.276], [8.534, 5.994, 7.723], [2.254, 8.212, 11.563], [9.028, 3.075, 6.466], [8.466, 1.548, 12.993], [9.854, 5.164, 9.706], [8.937, 9.77, 5.978], [10.263, 7.403, 11.123], [9.098, 7.178, 5.352], [3.725, 9.862, 5.372], [1.899, 6.135, 6.871], [8.598, 10.077, 10.013], [8.52, 4.809, 8.834], [6.276, 7.789, 11.474], [2.922, 4.879, 6.632], [5.168, 9.394, 5.996], [10.449, 7.977, 7.343], [9.652, 0.488, 13.509], [0.84, 8.941, 5.109], [6.394, 7.972, 9.841], [0.066, 1.384, 10.034], [10.178, 10.272, 12.141], [0.686, 2.626, 10.901], [6.382, 10.398, 5.563], [2.355, 1.893, 7.824], [1.086, 8.021, 10.447], [4.148, 2.281, 9.694], [8.298, 2.546, 11.696], [8.192, 1.866, 5.769], [4.686, 1.084, 10.636], [2.261, 3.598, 5.84], [1.573, 7.119, 9.21], [8.988, 4.465, 5.614], [10.093, 5.772, 11.19], [7.273, 5.127, 11.529], [3.418, 1.707, 23.087], [0.524, 4.139, 14.697], [2.129, 3.46, 23.457], [6.743, 6.079, 16.116], [0.752, 3.459, 21.987], [-0.37, 8.71, 21.69], [7.41, 5.203, 21.496], [7.404, 8.704, 21.496], [7.144, 0.742, 15.782], [3.414, 8.707, 23.087], [-0.186, 9.548, 17.038], [4.883, 5.208, 21.689], [4.569, 6.958, 23.508], [8.608, 0.835, 18.408], [2.156, 8.708, 21.504], [5.053, 5.085, 18.917], [5.606, 2.136, 17.948], [-0.262, 4.533, 16.644], [6.067, 5.052, 14.619], [7.374, 6.956, 23.448], [6.315, -0.077, 19.833], [0.136, 7.036, 14.074], [0.752, 6.96, 21.989], [7.125, 9.078, 17.388], [2.124, -0.042, 23.458], [4.225, 4.341, 15.028], [0.925, 6.955, 19.861], [3.42, 5.207, 23.085], [1.819, 1.324, 18.006], [6.003, 3.459, 21.982], [3.472, 6.351, 18.921], [9.815, 6.96, 23.512], [4.57, 3.458, 23.509], [2.126, 6.96, 23.46], [1.599, 5.457, 17.218], [4.017, 0.23, 16.792], [8.663, 8.707, 23.08], [2.16, 5.211, 21.503], [-0.368, 1.71, 21.691], [4.879, 8.71, 21.692], [5.033, 7.741, 16.5], [8.665, 1.709, 23.08], [7.011, 1.782, 19.307], [0.404, 8.66, 18.889], [4.566, -0.041, 23.511], [3.163, 6.893, 16.967], [7.373, -0.04, 23.444], [9.813, -0.041, 23.508], [8.882, 7.859, 13.639], [2.899, 4.094, 13.494], [7.376, 3.461, 23.457], [8.981, 8.096, 19.099], [5.996, -0.04, 21.979], [7.407, 1.717, 21.496], [7.151, 8.593, 19.421], [-0.365, 5.211, 21.696], [9.817, 3.457, 23.51], [0.43, -0.081, 19.797], [0.75, -0.041, 21.987], [8.664, 5.207, 23.082], [4.732, 5.199, 16.864], [9.076, 9.744, 14.389], [5.999, 6.959, 21.978], [2.722, 0.815, 14.211], [1.701, 5.179, 19.256], [1.405, 2.141, 12.217], [6.133, 6.921, 19.831], [2.158, 1.706, 21.505], [8.252, 4.922, 19.55], [4.88, 1.71, 21.691], [0.048, 1.812, 18.942], [3.464, 3.777, 18.888], [7.746, 7.46, 15.098], [9.889, 5.278, 18.507], [2.007, 8.386, 17.493], [0.843, 3.43, 19.851], [8.694, 3.048, 19.485], [3.012, 6.23, 14.958], [10.608, 1.245, 14.56], [0.931, 5.251, 11.89], [7.417, 3.003, 14.854], [2.945, 3.005, 15.971], [3.619, 2.094, 17.695], [8.597, -0.187, 16.67], [-0.311, 2.697, 17.127], [6.24, 3.695, 19.915], [1.51, 5.654, 13.758], [4.626, 0.98, 13.817], [1.682, 2.528, 14.158], [7.001, 5.368, 18.049], [5.585, 9.69, 16.222], [7.261, 3.676, 12.276], [1.806, -0.182, 16.211], [8.41, 4.831, 15.906]]}, "run_times": ["melt and quench of 2 cells with the learned potential PET-MAD, 64 runs (166 atoms): 2,030 to 5,473 s each on 4 vCPUs (AMD EPYC, Intel Xeon).", "r²SCAN relaxation, 126 runs (166 atoms): 122 to 878 s each on 16 vCPUs (AMD EPYC, Intel Xeon).", "HSE06 single point, 4 runs (166 atoms): 543 to 712 s each on 16 vCPUs (AMD EPYC, Intel Xeon)."]}